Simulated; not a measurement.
{"formula": "NiRhPt2", "space_group": "P4/mmm", "property": "magnetic moments under pressure", "method": {"name": "r²SCAN, from cells of slightly less and more volume with the shape and atoms relaxed, at 0 K", "program": "dft", "known_error": "In our tests of r²SCAN on three strongly magnetic metals, the net moment's fall with pressure was within 12% of the measured one in two of them, but three times too small in YFe₂, and in 29 crystals whose d ln m/d ln V was 1 or more, another meta-GGA found no magnetic order in half, and typically differed by a factor of two in the rest."}, "notes": ["The values leave out spin–orbit coupling.", "The remaining notes are on the crystal's structure and ground state.", "The magnetic orders were compared without spin–orbit coupling, which is strong on Rh, and can change which is lowest.", "r²SCAN can give a metal moments that are too large, or that the real one lacks, and can choose the wrong order."], "structure": {"cell": {"a": 2.717, "c": 7.54}, "sites": [["Ni", "1a", 0, 0, 0], ["Rh", "1b", 0, 0, 0.5], ["Pt", "2h", 0.5, 0.5, 0.2368]], "relaxed_in": "r²SCAN", "starting_structure": "a calculated one from the Alexandria database"}, "values": {"log_moment_slope_with_log_volume": 1.89, "hydrostatic_bulk_modulus_GPa": 241}, "ground_state": {"method": "r²SCAN", "program": "dft", "energy_above_hull_meV_per_atom": 20, "magnetic_order": "ferromagnetic"}, "notes_on_the_results": {"notes": ["With 2% less and more volume (steps of 0.02 in ln V), and the shape and atoms relaxed, in the same magnetic order, the pressure changes by +5.08 and −4.58 GPa, which is a bulk modulus of 241 GPa. Each 1% of volume changes a by 0.28% and c by 0.44%.", "The integral of the spin density's size, which is 0.77 μB per atom, changes by −3.76% when squeezed and by +3.79% when stretched, so d ln m/d ln V is 1.89. The net moment changes by −0.099 and +0.100 μB per formula unit."]}, "run_times": {"this_property": ["r²SCAN relaxation in a fixed cell, 7 runs (4 atoms, 3,888 k-points, spin-polarised): from 24 s to 57 s (both of those: 3 steps) on 16 vCPUs (Intel Xeon), summing to 4.5 min."]}}